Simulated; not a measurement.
{"formula": "Ca3ZnCoO6", "space_group": "C2/c", "property": "electronic permittivity and Born charges", "method": {"name": "HSE06 perturbation theory, with the ions held, on the structure from r²SCAN+U (U = 2.3 eV on Co), in its magnetic order", "program": "dft", "known_error": "In our tests of HSE06 on 15 magnetic insulators, beside four in which it gave no value or didn't finish, the electronic permittivity was typically 6% from the measured one, and no crystal's mean error was much over 10%, except in two compounds of Eu, whose values were 20 and 51% too high."}, "notes": ["The indices and the reflectance, at normal incidence, hold well below the gap and above the vibrations, and the polarisability is by Clausius and Mossotti's relation. A single permittivity is a mean over directions, and the single index and the reflectance follow from the mean electronic permittivity. The principal indices are listed lowest first, and the birefringence is their spread.", "Tensors have x along a and y in the plane of a and b, and a Born tensor is that of the atom at its site's listed position, with a row for each direction of the field. An element's sites are numbered in the structure's order.", "The structure's stability wasn't tested in HSE06.", "The remaining notes are on the crystal's structure and ground state.", "The crystal's structure is within 0.1 Å of space group R-3c.", "In our tests on oxides, the gap in r²SCAN with a U missed measured ones by 0.5 eV on average, and was about as often too wide as too narrow.", "r²SCAN+U can choose the wrong magnetic order, or give one to a crystal that really has none.", "With a U, an order of the d orbitals can distort a crystal far more than it really does."], "values": {"electronic_permittivity": 4.48, "refractive_index": 2.12, "principal_refractive_indices": [2.064, 2.078, 2.204], "birefringence": 0.14, "reflectance_below_the_gap": 0.128, "electronic_polarisability_Å3_per_formula_unit": 16.0, "electronic_permittivity_tensor": [[4.68, 0, 0.28], [0, 4.32, 0], [0.28, 0, 4.44]], "born_charges_e": [{"site": "Ca1", "mean": 2.59, "tensor": [[2.87, 0, -0.36], [0, 2.59, 0], [-0.42, 0, 2.3]]}, {"site": "Ca2", "mean": 2.59, "tensor": [[2.22, 0.17, -0.14], [0.23, 2.82, 0.36], [-0.11, 0.26, 2.73]]}, {"site": "Zn", "mean": 2.09, "tensor": [[2.81, 0, 1.1], [0, 1.31, 0], [1.07, 0, 2.15]]}, {"site": "Co", "mean": 3.06, "tensor": [[3.55, 0.01, 0.32], [0.04, 2.91, 0.14], [0.34, 0.17, 2.74]]}, {"site": "O1", "mean": -2.17, "tensor": [[-2.9, 0.71, 0.22], [0.58, -1.91, -0.14], [0.08, -0.25, -1.71]]}, {"site": "O2", "mean": -2.17, "tensor": [[-2.14, -0.65, -0.37], [-0.61, -2.64, -0.28], [-0.38, -0.46, -1.72]]}, {"site": "O3", "mean": -2.12, "tensor": [[-1.79, 0.05, -0.24], [-0.13, -1.67, 0.53], [-0.09, 0.49, -2.9]]}]}, "structure": {"cell": {"a": 8.734, "b": 9.015, "c": 6.344, "beta": 92.37}, "sites": [["Ca", "4e", 0, 0.1152, 0.25], ["Ca", "8f", 0.1832, 0.4322, 0.3848], ["Zn", "4e", 0, 0.7474, 0.25], ["Co", "4c", 0.25, 0.25, 0], ["O", "8f", 0.0677, 0.3517, 0.0486], ["O", "8f", 0.1301, 0.0852, 0.9197], ["O", "8f", 0.2294, 0.3152, 0.7141]], "relaxed_in": "r²SCAN+U (U = 2.3 eV on Co)", "starting_structure": "a guess, made by putting other elements into another crystal's structure, and relaxing or resizing it with learned potentials"}, "ground_state": {"method": "r²SCAN+U", "program": "dft", "energy_above_hull_meV_per_atom": 3, "magnetic_order": "antiferromagnetic"}, "notes_on_the_results": {"notes": ["The remaining notes are on the crystal's structure and ground state.", "The crystal's relaxation began in space group R-3c with 22 atoms in the primitive cell, and didn't keep that symmetry."]}, "run_times": {"this_property": ["HSE06 single point (22 atoms, 16 k-points, spin-polarised): 17 min on 16 vCPUs (Intel Xeon).", "HSE06 DFPT permittivity and Born charges with their ground state (22 atoms, 16 k-points, further k-points of its own for the field's response, spin-polarised): 36 min on 16 vCPUs (Intel Xeon).", "Together these used 14 vCPU-hours."]}}